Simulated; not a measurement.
{"formula": "Na2NpS3", "space_group": "C2/m", "property": "a calculation that gave no result", "of": {"calculation": "an absorption spectrum", "settings": {"gap": "HSE06", "wavelength": 589, "thickness": 500}}, "method": {"name": "an absorption spectrum, for the crystal as relaxed in r²SCAN", "program": "dft"}, "notes": ["The remaining notes are on the crystal's structure and ground state.", "A partly filled 5f shell has several states in r²SCAN, and a calculation can end in one that is up to 0.1 eV per atom above the lowest, with another gap and another ranking of the magnetic orders.", "The ground state's moments on neptunium are the spins alone, without the orbital moments that spin–orbit coupling brings. The real moments on neptunium, and their order, may be quite different, or they may vanish.", "With moments on an open 5f shell, the gap in r²SCAN was typically one to two thirds of HSE06's in our tests, both without spin–orbit coupling, which may narrow them.", "With spin–orbit coupling a gap in r²SCAN is usually too narrow, so it needn't be nearer the real one than the gap without.", "r²SCAN can choose the wrong magnetic order, or give one to a crystal that really has none."], "structure": {"cell": {"a": 6.984, "b": 12.092, "c": 6.975, "beta": 109.63}, "sites": [["Na", "2a", 0, 0, 0], ["Na", "2d", 0, 0.5, 0.5], ["Na", "4g", 0, 0.3402, 0], ["Np", "4h", 0, 0.1673, 0.5], ["S", "4i", 0.2218, 0, 0.7306], ["S", "8j", 0.2448, 0.1781, 0.2711]], "relaxed_in": "r²SCAN", "starting_structure": "a calculated one from the Alexandria database"}, "ground_state": {"method": "r²SCAN", "program": "dft", "energy_above_hull_meV_per_atom": 0, "magnetic_order": "antiferromagnetic"}, "notes_on_the_results": {"notes": ["The electrons settled in another state when the spectrum was calculated."]}, "run_times": {"this_calculation": ["r²SCAN single point with independent-particle optics (24 atoms, 75 k-points, 151 empty bands, k·p interpolation between the k-points, spin-polarised): 19 min on 16 vCPUs (AMD EPYC)."]}}